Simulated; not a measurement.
{"formula": "Na2RuOsO6", "space_group": "P2_1/c", "property": "relaxed structure and formation energy", "method": {"name": "r²SCAN", "program": "dft", "known_error": "On oxides and halides in our tests, it missed measured formation enthalpies by 0.07 eV per atom and volumes by 1% on average. Its competing phases and elements may have used any of our builds. Put on one zero, their energies agreed within 0.13 meV per atom in nine of ten, but about one magnetic run in fifty ended in another state."}, "notes": ["A learned potential took the relaxation's first steps, and DFT finished it. No distortion of lower symmetry was looked for, except any that an order of spins or orbitals brings, so the crystal may be unstable against one.", "The values with spin–orbit coupling rest on a further run, with no atom moved and the spins started along c. All the others leave it out.", "The hull is built from a list of measured and predicted phases of these elements, in the same method. Most of those were relaxed by a learned potential and then loosely by DFT, which in a few left the potential's cell as it was.", "In our tests the cohesive energies of 22 transition metals missed by 0.4 eV per atom on average, and a compound carries its elements' errors in proportion.", "A label such as O1 counts that element's sites, in the structure's order.", "The formation energy is relative to bcc Na, hcp Ru, hcp Os and O₂ molecules.", "Our list of phases has no other structure of this formula, so none was compared.", "The magnetic orders were compared without spin–orbit coupling, which is strong on Ru and Os, and can change which is lowest.", "r²SCAN can choose the wrong magnetic order, or give one to a crystal that really has none."], "caution": "Some of these results are doubtful; see the notes after them.", "structure": {"cell": {"a": 5.294, "b": 5.363, "c": 9.208, "beta": 125.05}, "sites": [["Na", "4e", 0.2401, 0.0411, 0.7499], ["Ru", "2a", 0, 0, 0], ["Os", "2d", 0.5, 0, 0.5], ["O", "4e", 0.1655, 0.2062, 0.4577], ["O", "4e", 0.2545, 0.709, 0.4581], ["O", "4e", 0.3347, 0.013, 0.2516]], "relaxed_in": "r²SCAN", "before_relaxation": {"source": "a calculated one from the Open Quantum Materials Database", "space_group": "P2_1/c", "cell": {"a": 5.296, "b": 5.383, "c": 9.216, "beta": 124.98}, "sites": [["Na", "4e", 0.2375, 0.0456, 0.75], ["Ru", "2a", 0, 0, 0], ["Os", "2d", 0.5, 0, 0.5], ["O", "4e", 0.1641, 0.2006, 0.456], ["O", "4e", 0.2573, 0.7098, 0.4551], ["O", "4e", 0.3442, 0.012, 0.2548]]}}, "values": {"formation_energy_eV_per_atom": -1.421, "energy_above_hull_meV_per_atom": 7, "cohesive_energy_eV_per_atom": 4.78, "band_gap_eV": 0.05, "gap_is_direct": false, "least_direct_gap_eV": 0.15, "density_g_per_cm3": 6.72, "volume_Å3_per_atom": 10.7, "magnetic_order": "ferrimagnetic", "kind_of_order_is_decided_in_this_method": true, "net_moment_μB_per_formula_unit": 0.0, "formation_energy_with_spin_orbit_eV_per_atom": -1.425, "band_gap_with_spin_orbit_eV": 0.0, "dimensions_of_bonding": 3, "is_polar": false, "nearest_neighbours_Å": {"Os–O": 1.92, "Ru–O": 1.95, "Na–O": 2.28}, "neighbours": {"Na": "10 O (8 at 2.28 to 2.64 and 2 at 3.01 to 3.05 Å) [2 more O at 3.26 Å]", "Ru": "6 O at 1.95 Å [RuO₆ octahedron]", "Os": "6 O (4 at 1.92 and 2 at 1.93 Å) [OsO₆ octahedron]", "O1": "1 Os at 1.93 Å, 1 Ru at 1.95 Å (Os–O–Ru 153°) and 3 Na (1 at 2.30, 1 at 2.55 and 1 at 2.64 Å)", "O2": "1 Os at 1.92 Å, 1 Ru at 1.95 Å (Os–O–Ru 153°) and 3 Na (1 at 2.30, 1 at 2.56 and 1 at 2.63 Å)", "O3": "1 Os at 1.92 Å, 1 Ru at 1.95 Å (Os–O–Ru 153°) and 4 Na (2 at 2.28 to 2.44 and 2 at 3.01 to 3.05 Å)"}, "shortest_distances_of_other_pairs_Å": {"Na–Ru": 3.1, "Na–Os": 3.1, "Na–Na": 3.7, "Ru–Os": 3.77}, "lowest_mixture_of_other_formulas": [{"formula": "Na2OsO4", "space_group": "Pba2", "share_of_atoms": 0.7, "formation_energy_eV_per_atom": -1.529, "structure_is_by_analogy": true}, {"formula": "RuO2", "space_group": "P4_2/mnm", "share_of_atoms": 0.3, "formation_energy_eV_per_atom": -1.193, "structure_is_from": "the Materials Project"}], "energy_above_that_mixture_meV_per_atom": 7}, "notes_on_the_results": {"notes": ["Through its 10 O, Na shares faces with 2 Na, 2 Ru and 2 Os, edges with 4 Na, 2 Ru and 2 Os, and corners with 8 Na. Through its 6 O, Ru shares faces with 4 Na, edges with 4 Na, and corners with 6 Os. Through its 6 O, Os shares faces with 4 Na, edges with 4 Na, and corners with 6 Ru.", "The band gap is indirect, from a point near k = (0.26, 0, 0) to a point near k = (0.05, 0, 0.44). Both edges of the gap belong to the spin of the negative moments. The least direct gap within one spin lies at a point near k = (0.24, 0.24, −0.17). Here k is in the reciprocal axes of the conventional cell.", "With spin–orbit coupling it has no gap, as the valence and conduction bands, of both spins together, overlap by at least 0.03 eV.", "Without a U, the gap in r²SCAN of a compound with moments on an open d shell can be several times too narrow."]}, "run_times": {"relaxation_and_ground_state": ["The learned potential PET-MAD, first guess at the structure, which DFT may not use (20 atoms): 10 s on 4 vCPUs (Intel Xeon).", "r²SCAN single point (20 atoms, 48 k-points, spin-polarised): 20 s on 4 vCPUs (Intel Xeon).", "r²SCAN single point, 31 runs: from 8 s (20 atoms, 140 k-points, light settings) to 1.8 min (40 atoms, 96 k-points, spin-polarised) on 16 vCPUs, summing to 16 min.", "r²SCAN relaxation, 9 runs: from 22 s (20 atoms, 200 k-points, 5 steps) to 4.7 min (40 atoms, 100 k-points, spin-polarised, 9 steps) on 16 vCPUs, summing to 17 min.", "r²SCAN single point with band energies, 4 runs (20 atoms, spin-polarised): from 16 s (60 k-points, bands at 21 k-points) to 61 s (420 k-points, bands at 182 k-points) on 16 vCPUs, summing to 2.0 min.", "r²SCAN+SOC single point with band energies (20 atoms, 60 k-points, bands at 21 k-points): 29 s on 16 vCPUs (Intel Xeon).", "Together these used 9.4 vCPU-hours."]}}